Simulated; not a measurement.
{"formula": "MgHfIn2", "space_group": "P4/mmm", "property": "electric field gradients and quadrupole couplings", "method": {"name": "r²SCAN", "program": "dft", "known_error": "In our tests on 74 crystals, 83 quadrupole couplings of various elements lay typically 10% from the measured ones, and within 25% four times in five, though small ones can be far off."}, "notes": ["The gradients are for atoms at rest. Vzz is the tensor's principal value of largest size. A coupling is the size of eQVzz/h, for the isotope's tabulated quadrupole moment Q (Stone, IAEA, INDC(NDS)-0833, 2021).", "Spin–orbit coupling is left out, which can move the gradients at and beside Hf and In. In our tests it moved some heavy elements' by next to nothing, and Bi's in Bi₂Se₃ by over half."], "caution": "Some of these results are doubtful; see the notes after them.", "structure": {"cell": {"a": 3.134, "c": 8.898}, "sites": [["Mg", "1a", 0, 0, 0], ["Hf", "1b", 0, 0, 0.5], ["In", "2h", 0.5, 0.5, 0.252]], "relaxed_in": "r²SCAN", "starting_structure": "a calculated one from the Alexandria database"}, "values": {"sites": {"Mg": {"Vzz_1e21_V_per_m2": 0.15, "asymmetry": 0.0, "isotope": "25Mg", "quadrupole_coupling_size_MHz": 0.726, "highest_NQR_line_MHz": 0.218}, "Hf": {"Vzz_1e21_V_per_m2": 19.8, "asymmetry": 0.0, "isotope": "177Hf", "quadrupole_coupling_size_MHz": 1617, "highest_NQR_line_MHz": 346}, "In": {"Vzz_1e21_V_per_m2": -8.85, "asymmetry": 0.0, "Vzz_axis": "along c", "isotope": "115In", "quadrupole_coupling_size_MHz": 165, "highest_NQR_line_MHz": 27.5}}}, "ground_state": {"method": "r²SCAN", "program": "dft", "energy_above_hull_meV_per_atom": 71, "magnetic_order": "none"}, "notes_on_the_results": {"notes": ["By Löwdin's projections, In's p orbital along the axis of Vzz holds 1.08 electrons, and the two across it 0.78 each on average. These counts move charge from anions to cations, so they compare only between sites with like neighbours, and to about 0.03 electron. In our tests such counts followed large changes of a gradient, but not always those of about 10%.", "At Mg and Hf, a coarser mesh of k-points may change the gradient by up to a quarter, or by 0.04 × 10²¹ V/m² where it is small.", "The remaining notes are on the crystal's structure and ground state.", "The crystal's relaxation moved far from the starting structure.", "Another structure of this formula, one from Alexandria in space group P4/mmm too but with its atoms arranged differently, lies 65 meV per atom below the crystal."]}, "run_times": {"this_property": ["r²SCAN single point with electric field gradients (4 atoms, 11,250 k-points): 28 s on 16 vCPUs (Intel Xeon).", "r²SCAN single point with electric field gradients (4 atoms, 4,732 k-points): 35 s on 4 vCPUs (Intel Xeon).", "r²SCAN single point (4 atoms, 2,420 k-points): 29 s on 4 vCPUs (Intel Xeon).", "Together these used 12 vCPU-minutes."]}}